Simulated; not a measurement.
{"material": "amorphous Ti₁₈Si₉Te₇₃ oxide", "family": "optical oxide films and glasses", "design": {"base": "Te", "second": "Ti", "second_percent": 18, "third": "Si", "third_percent": 9, "fourth": null, "fourth_percent": 0}, "nominal_atomic_percent": {"O": 66.67, "Si": 3.0, "Te": 24.33, "Ti": 6.0}, "method": "One cell of this glass, which learned potentials quenched from the melt and DFT then relaxed. One cell's values scatter about the glass's. Springs kept the hot anions from pairing. So fast a quench leaves more disorder than a real glass has, and the composition may really crystallise or unmix. VASP then calculated the cells in r²SCAN+rVV10 at one k-point, without spin. A cell counts as relaxed if no force is over 0.15 eV/Å. A learned potential proposes how the ions follow a strain or a field, and directions in which it slides are pinned. That can leave one cell's modulus a fifth too high. The moduli are Voigt's averages, an upper bound. Neighbours are counted within 1.32 times the cation's usual distance to its three nearest anions, and their means are over the cations. The mean bond length averages each kind of bond's median. The formation energy is from the elements' crystals and molecules, whose runs had their own cutoff and k-meshes, with no correction. The electrons' responses are plain r²SCAN's. The spectrum is of independent electrons on a finer mesh, with the empty bands raised by HSE06's shift. Tauc's line is fitted where α is 30,000 to 200,000 per cm, and no gap is given where it ends well below the cells' lowest transitions. The index is at 633 nm, from ε∞ in a finite field, with that spectrum's dispersion.", "check_against_measurements": {"summary": "Against measurements on dense films and bulk glasses of oxides and oxynitrides, this method's mean error, and its root-mean-square error in a change, were: density 1% low and 5% (45 cases); Young's modulus 18% low and 21% (29 cases); index 1% high and 3% (34 cases); dielectric constant κ 3% low and 37% (76 cases); Tauc gap 13% low and 23% (31 cases, and 1 with no value). Over amorphous materials of all sorts, they were 1% high and 2% for 50 bond lengths, and 1% high and 13% for 53 coordination numbers. No formation energy or thermal conductivity was compared.", "properties": {"density": {"bar": "met", "least_change_taken_as_resolved": "12%"}, "Young's modulus": {"bar": "missed, with an error in a change of 21% (23% among films), against a bar of 11% and 64% for predicting no change", "least_change_taken_as_resolved": "26%"}, "refractive index": {"bar": "missed, with an error in a change of 4.1% among films, against a bar of 3.5% and 19% for predicting no change", "least_change_taken_as_resolved": "7%"}, "dielectric constant κ": {"bar": "missed, with an error in a change of 37% (45% among films), against a bar of 15% and 90% for predicting no change", "least_change_taken_as_resolved": "57%"}, "Tauc gap": {"bar": "missed, with an error in a change of 23%, against a bar of 9% and 39% for predicting no change", "least_change_taken_as_resolved": "26%"}, "mean bond length": {"bar": "missed, with an error in a change of 2.7% among films, against a bar of 2% and 22% for predicting no change", "least_change_taken_as_resolved": "4%"}, "mean coordination number": {"bar": "missed, with an error in a change of 13% (15% among films), against a bar of 10% and 69% for predicting no change", "least_change_taken_as_resolved": "17%"}}}, "atoms_in_the_cell": {"O": 66, "Si": 3, "Te": 24, "Ti": 6}, "density_g_per_cm3": 4.848, "youngs_modulus_gpa": 40.018, "mean_coordination": 4.152, "mean_bond_length_angstrom": 1.902, "formation_energy_ev_per_atom": -1.647, "bulk_modulus_gpa": 29.439, "shear_modulus_gpa": 15.712, "failures": [], "structure_from_the_learned_potential": {"cubic_cell_side_angstrom": 11.347, "positions_angstrom": {"O": [[0.027, 6.418, 10.536], [2.342, 4.571, 6.91], [10.936, 8.91, 9.024], [2.675, 6.146, 11.006], [6.281, 3.616, 8.51], [1.881, 8.685, 10.754], [0.059, 1.52, 8.767], [10.912, 1.109, 4.696], [1.966, 1.39, 0.213], [2.007, 4.491, 1.823], [11.132, 4.158, 8.007], [7.645, 7.287, 0.264], [3.952, 10.707, 10.858], [9.301, 1.803, 6.975], [6.271, 10.607, 5.732], [2.046, 5.492, 4.395], [0.421, 6.331, 6.366], [0.891, 8.069, 4.244], [4.279, 5.719, 2.706], [8.564, 0.77, 0.704], [10.661, 5.138, 1.455], [1.472, 9.342, 7.057], [6.988, 3.234, 2.687], [1.127, 7.286, 1.771], [4.461, 8.068, 11.114], [5.298, 7.297, 4.613], [10.541, 10.779, 6.942], [5.536, 7.461, 7.257], [7.1, 5.116, 4.561], [7.734, 7.747, 5.643], [10.918, 2.431, 2.067], [2.971, 7.068, 6.28], [6.404, 6.053, 9.551], [2.239, 3.221, 9.069], [7.149, 2.323, 5.596], [5.053, 9.811, 8.34], [0.808, 3.825, 11.07], [11.021, 10.885, 11.329], [4.33, 1.961, 9.978], [5.087, 4.936, 6.16], [3.903, 0.784, 5.336], [2.088, 10.521, 4.12], [2.166, 10.333, 1.414], [6.985, 11.323, 9.63], [7.558, 5.573, 7.123], [3.692, 9.762, 6.053], [4.164, 2.636, 7.213], [9.826, 8.951, 4.521], [9.026, 9.358, 1.275], [7.664, 4.487, 11.298], [5.836, 0.987, 3.504], [8.111, 7.01, 2.84], [3.278, 7.577, 8.835], [0.14, 3.8, 5.489], [5.671, 7.82, 2.057], [7.987, 9.674, 7.764], [1.81, 2.696, 3.862], [3.409, 8.267, 3.045], [6.494, 9.822, 0.613], [9.918, 5.79, 4.411], [8.685, 2.097, 9.616], [7.304, 9.582, 3.457], [11.3, 9.501, 2.375], [9.128, 6.715, 8.927], [2.894, 0.352, 8.062], [9.356, 3.114, 4.341]], "Si": [[4.632, 7.214, 3.171], [3.024, 7.602, 10.41], [1.983, 5.875, 5.984]], "Te": [[10.674, 7.801, 3.231], [4.963, 10.821, 4.405], [5.967, 2.843, 4.179], [10.026, 7.659, 10.266], [10.483, 3.496, 0.568], [1.146, 2.95, 7.522], [8.421, 5.119, 3.244], [4.663, 9.606, 0.949], [3.037, 4.244, 3.346], [6.718, 9.385, 9.08], [4.608, 1.041, 8.311], [6.411, 5.874, 0.137], [10.998, 8.929, 7.089], [7.362, 1.452, 10.811], [7.821, 4.859, 8.818], [4.565, 4.399, 7.855], [1.897, 10.676, 10.898], [2.26, 11.058, 6.013], [10.317, 5.056, 6.3], [8.023, 9.547, 5.257], [10.077, 10.914, 1.586], [8.885, 1.437, 5.108], [2.7, 2.945, 10.907], [9.804, 0.619, 8.475]], "Ti": [[6.373, 6.486, 5.888], [3.948, 8.268, 7.296], [7.47, 8.503, 1.878], [1.143, 5.908, 0.748], [0.033, 2.632, 3.913], [1.839, 9.188, 2.942]]}}, "structure_relaxed_by_dft": {"cubic_cell_side_angstrom": 11.542, "positions_angstrom": {"O": [[0.185, 6.661, 10.64], [2.321, 4.644, 7.043], [11.086, 9.012, 9.17], [2.768, 6.38, 11.316], [6.29, 3.787, 8.575], [2.052, 8.903, 10.875], [11.479, 1.602, 8.848], [11.055, 1.228, 4.657], [1.872, 1.463, 0.193], [1.946, 4.865, 1.957], [11.29, 4.243, 8.077], [7.722, 7.492, 0.286], [4.1, 10.915, 11.161], [9.459, 1.799, 7.002], [6.363, 10.618, 5.827], [2.183, 5.64, 4.546], [0.412, 6.425, 6.43], [0.958, 8.215, 4.285], [4.361, 5.85, 2.777], [9.078, 0.224, 11.531], [10.806, 5.472, 1.327], [1.435, 9.484, 7.219], [7.14, 3.072, 2.853], [1.099, 7.636, 1.723], [4.607, 8.286, 11.403], [5.29, 7.421, 4.726], [10.739, 10.947, 7.104], [5.603, 7.429, 7.375], [7.219, 5.308, 4.597], [7.744, 7.914, 5.711], [10.909, 2.813, 2.133], [2.974, 7.156, 6.559], [6.6, 6.169, 9.732], [2.123, 3.3, 9.242], [7.232, 2.274, 5.662], [5.173, 9.846, 8.425], [0.84, 3.991, 11.363], [11.444, 10.655, 0.031], [4.244, 1.974, 10.09], [5.147, 4.985, 6.2], [4.007, 0.647, 5.545], [2.27, 10.619, 4.228], [2.249, 10.473, 1.46], [6.911, 11.461, 9.713], [7.682, 5.702, 7.207], [3.722, 9.823, 6.234], [4.142, 2.736, 7.367], [10.008, 8.985, 4.748], [9.3, 9.404, 1.409], [7.896, 4.686, 0.061], [5.869, 0.832, 3.648], [8.327, 7.127, 2.86], [3.522, 7.654, 9.095], [0.146, 3.921, 5.572], [5.833, 7.97, 2.196], [8.107, 9.768, 7.911], [1.728, 2.914, 3.822], [3.472, 8.39, 3.038], [6.67, 10.023, 0.728], [10.089, 5.873, 4.462], [8.589, 2.091, 9.675], [7.524, 9.709, 3.528], [11.481, 9.833, 2.686], [9.415, 6.671, 9.084], [2.916, 0.368, 8.141], [9.479, 3.252, 4.561]], "Si": [[4.713, 7.357, 3.23], [3.203, 7.788, 10.656], [2.0, 5.986, 6.133]], "Te": [[10.885, 8.047, 3.343], [5.005, 10.868, 4.571], [6.023, 2.695, 4.246], [10.234, 7.716, 10.387], [10.636, 3.793, 0.551], [1.126, 3.044, 7.642], [8.584, 5.281, 3.349], [4.822, 9.824, 1.022], [3.043, 4.431, 3.369], [6.83, 9.524, 9.216], [4.591, 1.139, 8.426], [6.603, 6.004, 0.124], [11.161, 9.09, 7.25], [7.591, 1.185, 10.969], [7.879, 4.946, 8.871], [4.59, 4.53, 7.901], [2.0, 10.824, 11.148], [2.328, 11.135, 6.154], [10.508, 5.155, 6.372], [8.151, 9.683, 5.336], [10.337, 10.982, 1.488], [9.033, 1.517, 5.135], [2.616, 2.997, 11.066], [9.93, 0.657, 8.511]], "Ti": [[6.437, 6.584, 5.923], [4.083, 8.328, 7.501], [7.627, 8.622, 1.93], [1.181, 6.202, 0.763], [11.504, 2.804, 3.961], [1.913, 9.344, 2.996]]}}, "run_times": ["melt and quench on the learned potential PET-MAD-S 1.6 (with VASP's single points, to correct its pressure), 6 runs (99 to 102 atoms): 4,023 to 10,634 s each on 4 vCPUs (AMD EPYC, Intel Xeon).", "r²SCAN+rVV10 relaxation in VASP, 6 runs (99 to 102 atoms): 638 to 6,025 s each on 16 vCPUs (AMD EPYC, Intel Xeon).", "r²SCAN response to a field in VASP, 4 runs (99 to 102 atoms): 1,333 to 1,956 s each on 16 vCPUs (AMD EPYC, Intel Xeon).", "r²SCAN+rVV10 force constants in VASP, 4 runs (99 to 102 atoms): 480 to 849 s each on 16 vCPUs (AMD EPYC, Intel Xeon).", "r²SCAN+rVV10 elastic constants in VASP, 6 runs (99 to 102 atoms): 716 to 1,315 s each on 16 vCPUs (AMD EPYC, Intel Xeon).", "HSE06 levels in VASP, 4 runs (99 to 102 atoms): 132 to 246 s each on 16 vCPUs (AMD EPYC, Intel Xeon).", "r²SCAN optical spectrum in VASP, 4 runs (99 to 102 atoms): 394 to 888 s each on 16 vCPUs (AMD EPYC, Intel Xeon)."]}